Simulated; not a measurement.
{"formula": "IrOCl3", "space_group": "P4_2/mnm", "property": "electric field gradients and quadrupole couplings", "method": {"name": "r²SCAN+rVV10", "program": "our DFT code", "known_error": "In our tests on 74 crystals, none a known magnet or with a U, 83 quadrupole couplings lay typically 10% from the measured ones, but small ones can be far off, and in four salts with nearly degenerate d orbitals Fe's Mössbauer splittings were mostly 1.6 to 3 times too large."}, "notes": ["The gradients are for atoms at rest. Vzz is the tensor's principal value of largest size. A coupling is the size of eQVzz/h, for the isotope's tabulated quadrupole moment Q (Stone, IAEA, INDC(NDS)-0833, 2021). A site's number counts its element's sites in the structure's order. The gradients are calculated with harder PAW data than usual, which can change the gradients at elements other than Ir by about a tenth.", "Spin–orbit coupling is left out, which can move the gradients at and beside Ir. In our tests it moved some heavy elements' by next to nothing, and Bi's in Bi₂Se₃ by over half.", "The gradient at Ir is less sure than the known error says. In our repeats of gradients over 0.3 × 10²¹ V/m² that passed our other checks, our DFT code's and VASP's sizes differed by over a quarter at 17 of 48 sites of Ni and 12 of 44 of Ir, against 4% of all others.", "The gradients are those of the magnetic state, whose order, uneven filling of the orbitals or slight distortion can give a site a gradient or an asymmetry that the structure's symmetry forbids. Where it makes a site's atoms differ, the largest is given. An NQR line leaves out the hyperfine field of that order, which would split it.", "The remaining notes are on the crystal's structure and ground state.", "Without a U, r²SCAN+rVV10 can turn an insulating oxide or halide with moments into a metal.", "r²SCAN+rVV10 can give a metal moments that are too large, or that the real one lacks, and can choose the wrong order."], "caution": "Some of these results are doubtful; see the notes after them.", "values": {"sites": {"O": {"Vzz_1e21_V_per_m2": 5.71, "asymmetry": 0.01, "isotope": "17O", "quadrupole_coupling_size_MHz": 3.54, "highest_NQR_line_MHz": 1.06}, "Cl1": {"Vzz_1e21_V_per_m2": -21.9, "asymmetry": 0.36, "isotope": "35Cl", "quadrupole_coupling_size_MHz": 43.2, "highest_NQR_line_MHz": 22.0}, "Cl2": {"Vzz_1e21_V_per_m2": 31.0, "asymmetry": 0.01, "isotope": "35Cl", "quadrupole_coupling_size_MHz": 61.3, "highest_NQR_line_MHz": 30.7}}}, "structure": {"cell": {"a": 10.489, "c": 3.657}, "sites": [["Ir", "4f", 0.1205, 0.1205, 0], ["O", "4g", 0.3831, 0.6169, 0], ["Cl", "4g", 0.1096, 0.8904, 0], ["Cl", "8i", 0.1155, 0.3386, 0]], "relaxed_in": "r²SCAN+rVV10", "starting_structure": "a guess, made by putting other elements into another crystal's structure, and relaxing or resizing it with learned potentials"}, "ground_state": {"method": "r²SCAN+rVV10", "program": "our DFT code", "energy_above_hull_meV_per_atom": 19, "magnetic_order": "antiferromagnetic", "kind_of_order_is_decided_in_this_method": false}, "notes_on_the_results": {"notes": ["At Ir, a coarser mesh of k-points changes the gradient by 24%.", "By Löwdin's projections, Ir's d orbitals hold 7.06 electrons, and dxy + dx²−y² − (dxz + dyz)/2 − dz² is +0.62, with z along the axis of Vzz. These counts move charge from anions to cations, so they compare only between sites with like neighbours, and to about 0.03 electron. A positive imbalance makes Vzz more positive, but uneven p orbitals, which aren't counted, often outweigh it.", "At O, Cl1 and Cl2, a coarser mesh of k-points may change the gradient by up to a quarter, or by 0.04 × 10²¹ V/m² where it is small.", "The remaining notes are on the crystal's structure and ground state.", "Learned potentials relaxed some other structures of this formula and put them higher, and DFT didn't calculate them, so one may still be lower.", "The magnetic order is undecided, since the lowest states are too close to rank with confidence.", "Spin–orbit coupling takes the ground state's density of states at the Fermi level from 0.49 to 0.80 per eV per atom. So large a change may come from a sharp peak, and is then unreliable.", "Spin–orbit coupling takes the ground state's largest spin moment from 0.27 to 0.04 μB."]}, "run_times": {"this_property": ["Our DFT code, r²SCAN+rVV10 single point with electric field gradients, 2 runs (40 atoms, spin-polarised, 800 eV cutoff): 5.2 min (72 k-points) and 6.4 min (175 k-points) on 16 vCPUs (AMD EPYC).", "Our DFT code, r²SCAN+rVV10 single point (40 atoms, 128 k-points, spin-polarised): 7.0 min on 16 vCPUs (Intel Xeon).", "Together these used 5.0 vCPU-hours."]}}